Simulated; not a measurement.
{"formula": "PtAsS", "space_group": "Pca2_1", "property": "orbital make-up of the electronic states", "method": {"name": "r²SCAN, with Löwdin's projections of the states", "program": "our DFT code", "known_error": "In our tests on 61 crystals, our DFT code and VASP agreed within 0.05 eV on a centre and 1 point on a share nine times in ten, but another choice of orbitals often changes a share by 10 to 60% of itself, and typically moves a centre by 0.1 eV, or by 0.3 for an early metal's d and 0.7 for a metal's p."}, "notes": ["Our DFT code projects the states on free atoms' orbitals, made orthogonal by Löwdin's method, and our own script averages over energy, so counts and shares are approximate.", "A shell's centre is the mean energy of the middle 80% of its filled states, over all its element's atoms, and its marks are the means around their 10% and 90% points. Its count includes its share of the bonds, so a formally empty shell has one too.", "Energies are from the Fermi level, and states are counted down to −12 eV, or −17 for As 4s, As 4p and S 3p. A shell may have gaps between its marks, so its centre is a mean and needn't be a level. Weight in a distant band can pull a mark far out, and the centre too.", "Densities of states are of both spins, and are converged to about 5%, except beside narrow peaks and in dips. Those at the Fermi level are averaged over about 0.1 eV, so beside a steep edge they take in its tail.", "The rest of the states lies in shells that aren't named, such as most elements' outer s, or in no orbital, as between the atoms. Most metals' empty p shells aren't projected on, so their neighbours' counts and shares take in part of that weight.", "These states are calculated without spin–orbit coupling, which would split Pt 5d."], "caution": "The crystal's structure or ground state is in some doubt; see the notes after the results.", "structure": {"cell": {"a": 5.919, "b": 5.914, "c": 6.156}, "sites": [["Pt", "4a", -0.0034, 0.2481, 0], ["As", "4a", 0.1123, 0.8644, 0.1201], ["S", "4a", 0.1151, 0.3632, 0.4097]], "relaxed_in": "r²SCAN", "starting_structure": "a calculated one from the Alexandria database"}, "values": {"filled_shells": {"Pt 5d": {"electrons_per_atom": 8.7, "centre_eV": -4.35, "lower_mark_eV": -6.7, "upper_mark_eV": -2.4}, "As 4s": {"electrons_per_atom": 1.7, "centre_eV": -11.82, "lower_mark_eV": -15.4, "upper_mark_eV": -4.4}, "As 4p": {"electrons_per_atom": 3.2, "centre_eV": -5.04, "lower_mark_eV": -8.9, "upper_mark_eV": -2.1}, "S 3p": {"electrons_per_atom": 4.4, "centre_eV": -5.0, "lower_mark_eV": -7.9, "upper_mark_eV": -1.9}}, "states_at_the_fermi_level_per_eV_per_atom": 0.44, "mean_states_per_eV_per_atom_in_ranges_from_the_fermi_level": {"−1.5 to 0 eV": 0.22, "−0.3 to 0 eV": 0.58, "0 to 0.3 eV": 0.34, "0 to 1.5 eV": 0.42}, "shares_at_the_fermi_level_percent": {"Pt 5d": 40, "S 3p": 25, "As 4p": 18, "As 4s": 9, "the rest": 8}, "states_at_the_fermi_level_per_eV_per_atom_of_its_element": {"Pt 5d": 0.53, "As 4s": 0.11, "As 4p": 0.24, "S 3p": 0.33}}, "ground_state": {"method": "r²SCAN", "program": "our DFT code", "energy_above_hull_meV_per_atom": 79, "magnetic_order": "none"}, "notes_on_the_results": {"notes": ["Within 1.5 eV of the Fermi level the density of states, per eV and atom and averaged over about 0.1 eV, is highest (0.74) at +1.20 eV. Unaveraged, it is under 0.002, as in a gap or a very light band, from about −1.72 to −0.92 eV.", "The remaining notes are on the crystal's structure and ground state.", "Another structure of this formula, one from the Materials Project in space group P2_13, lies 7 meV per atom below the crystal."]}, "run_times": {"this_property": ["Our DFT code, r²SCAN single point with density of states (12 atoms, 6×6×6 k-mesh, 11×11×11 k-mesh for the density of states): 51 s on 16 vCPUs (Intel Xeon)."]}}